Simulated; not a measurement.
{"formula": "BaV3O8", "space_group": "P2_1/m", "property": "lattice thermal conductivity", "of": {"temperature_K": 300}, "method": {"name": "the phonons' Boltzmann equation with three-phonon, four-phonon and isotope scattering but none by spins, and wave-like tunnelling between branches, on forces from r²SCAN+U", "program": "The DFT code, and phono3py 4.13, with our own scripts for the force constants, the four-phonon rates and the isotopes' scattering", "known_error": "In our test of r²SCAN near 300 K on 7 crystals with such strongly damped phonons, it was typically a factor of 1.4 from the measured value, and mostly too low. None of those was a metal or a magnet, or held hydrogen. Our first tests had four-phonon rates from the quartic constants alone. With this record's method, on r²SCAN's or r²SCAN+rVV10's forces from the DFT code, 68 crystals' conductivities near 300 K lay a median of 12% above their measured values, and missed them by a factor of 1.3 on average. Most of those have no molecular ion."}, "notes": ["The crystal is taken as perfectly ordered, and any mixing of its elements on one kind of site, as in a solid solution, would usually lower the conductivity, and greatly if their masses differ widely.", "The conductivity is a mean over directions, for the perfect lattice as it is at 0 K, whether or not that survives to this temperature.", "The force constants were fitted to the forces in 36 randomly displaced supercells, with Born charges found by perturbation theory with PBEsol+U, on the crystal as relaxed in that, with a U of 2.4 eV on V.", "The forces are those of the antiferromagnetic state that was calculated, at 0 K. Heat that the spins carry is left out, and so is their scattering of phonons. That scattering would lower the lattice's part, above all where the spins are disordered. In our test at 300 K, MnF₂, MnO and MnTe, and NiO and Fe₂O₃ with a U, came out at 0.7 to 1.4 times their measured conductivities, but Cr₂O₃ at 3.4 times.", "The strongest bonds set the cubic forces' share, which says little of a loosely held atom.", "The carriers' medians are weighted by the heat that each mode carries, and that of the free path needn't be the product of the other two. These medians follow whichever modes still carry the heat, so more scattering can raise them.", "The carriers' speed along a direction is only its part that way, and the figures that name no direction are of the mean.", "Branches are counted from the lowest at each wavevector.", "The phonons' mesh has 315 wavevectors, and a listed mode's share of the heat is that of all its equivalent wavevectors together. The modes nearest Γ also stand for the longer waves that the mesh misses, so their shares, and those of the lowest frequencies, depend on the mesh.", "Tunnelling between branches is in the conductivity, and is left out of the shares of the heat and of the medians.", "The grains' walls are taken to scatter every phonon. The values by axis within one grain have the bulk crystal's tunnelling.", "An element's sites are numbered in the order in which the structure lists them.", "The heat capacity and the diffusivity too are the vibrations' alone.", "Wavevectors q are in the reciprocal axes of the conventional cell.", "The remaining notes are on the crystal's structure and ground state.", "r²SCAN+U can choose the wrong magnetic order, or give one to a crystal that really has none.", "A U can give moments to a compound with one d electron that really has none, as it does the metal SrVO₃, and VO₂, whose ions really pair."], "caution": "Some of these results are doubtful; see the notes after them.", "structure": {"cell": {"a": 7.436, "b": 5.542, "c": 8.218, "beta": 107.18}, "sites": [["Ba", "2e", 0.2142, 0.25, 0.4021], ["V", "2e", 0.0716, 0.25, 0.8645], ["V", "2e", 0.5844, 0.25, 0.8175], ["V", "2e", 0.7054, 0.25, 0.2807], ["O", "2e", 0.1687, 0.25, 0.0698], ["O", "2e", 0.5669, 0.25, 0.0114], ["O", "2e", 0.8191, 0.25, 0.813], ["O", "2e", 0.827, 0.25, 0.4833], ["O", "4f", 0.1335, 0.5021, 0.7742], ["O", "4f", 0.4766, 0.003, 0.6995]], "relaxed_in": "r²SCAN+U (U = 1 eV on V)", "starting_structure": "a calculated one from the Materials Project"}, "values": {"conductivity_W_per_m_K": 1.6, "conductivity_by_axis_W_per_m_K": {"a": 1.5, "b": 2.3, "c": 0.98}, "principal_conductivities_W_per_m_K": [0.94, 1.5, 2.3], "isotopically_pure_conductivity_W_per_m_K": 1.6, "conductivity_in_100_nm_grains_W_per_m_K": 1.5, "conductivity_by_axis_within_one_100_nm_grain_W_per_m_K": {"a": 1.4, "b": 2.2, "c": 0.94}, "frequency_below_which_heat_is_carried_in_100_nm_grains_cm-1": {"50%": 120, "90%": 380}, "percent_of_heat_by_the_lowest_three_branches_in_100_nm_grains": 32, "lattice_thermal_diffusivity_mm2_per_s": 0.69, "isochoric_heat_capacity_MJ_per_m3_K": 2.28, "heat_carriers": {"median_free_path_nm": 1.6, "median_speed_km_per_s": 2.0, "median_lifetime_ps": 0.76, "percent_of_heat_capacity_that_carries_half_the_heat": 6.7}, "heat_carriers_along_the_best_direction": {"median_speed_km_per_s": 1.9, "median_lifetime_ps": 0.68, "percent_of_heat_capacity_that_carries_half_the_heat": 5.0}, "heat_carriers_along_the_worst_direction": {"median_speed_km_per_s": 1.3, "median_lifetime_ps": 1.2, "percent_of_heat_capacity_that_carries_half_the_heat": 1.5}, "frequency_below_which_heat_is_carried_cm-1": {"50%": 107, "90%": 371}, "percent_of_heat_by_frequency_cm-1": {"0 to 100": 48, "100 to 200": 22, "200 to 300": 13, "300 to 400": 10, "400 to 500": 3, "500 to 600": 0, "600 to 700": 0, "700 to 800": 1, "over 800": 4}, "percent_of_heat_by_branch": {"1": 12, "2": 15, "3": 9, "4": 2, "5": 2, "6": 1, "7 to 72": 59}, "modes_that_carry_the_most_heat": [{"branch": 3, "at": "q = (1/7, 0, 0)", "equivalent_wavevectors": 2, "frequency_cm-1": 37, "speed_km_per_s": 5.0, "lifetime_ps": 6.9, "percent_of_heat": 2.3}, {"branch": 2, "at": "q = (0, 1/9, 0)", "equivalent_wavevectors": 2, "frequency_cm-1": 24, "speed_km_per_s": 3.4, "lifetime_ps": 14, "percent_of_heat": 2.2}, {"branch": 3, "at": "q = (0, 1/9, 0)", "equivalent_wavevectors": 2, "frequency_cm-1": 41, "speed_km_per_s": 5.1, "lifetime_ps": 5.4, "percent_of_heat": 1.9}, {"branch": 2, "at": "q = (1/7, 1/9, 0)", "equivalent_wavevectors": 4, "frequency_cm-1": 30, "speed_km_per_s": 2.9, "lifetime_ps": 8.9, "percent_of_heat": 1.8}, {"branch": 2, "at": "q = (1/7, 0, 0)", "equivalent_wavevectors": 2, "frequency_cm-1": 23, "speed_km_per_s": 3.3, "lifetime_ps": 13, "percent_of_heat": 1.8}, {"branch": 1, "at": "q = (1/7, 0, 0)", "equivalent_wavevectors": 2, "frequency_cm-1": 17, "speed_km_per_s": 2.8, "lifetime_ps": 16, "percent_of_heat": 1.6}, {"branch": 2, "at": "q = (0, 1/9, 1/5)", "equivalent_wavevectors": 4, "frequency_cm-1": 31, "speed_km_per_s": 2.5, "lifetime_ps": 6.8, "percent_of_heat": 1.2}, {"branch": 3, "at": "q = (1/7, 0, −1/5)", "equivalent_wavevectors": 2, "frequency_cm-1": 40, "speed_km_per_s": 4.2, "lifetime_ps": 3.8, "percent_of_heat": 1.1}], "heat_capacity_weighted_anharmonic_linewidth_percent_of_frequency": 4.6, "cubic_forces_at_classical_thermal_displacements_percent_of_harmonic": 15, "four_phonon_percent_of_heat_carrying_phonons_scattering": 11, "tunnelling_percent_of_conductivity": 37}, "ground_state": {"method": "r²SCAN+U", "program": "dft", "energy_above_hull_meV_per_atom": 0, "magnetic_order": "antiferromagnetic"}, "notes_on_the_results": {"notes": ["The isotopes' scattering is by Tamura's formula, with each atom's density of modes from our own sum over 13,888 wavevectors, in place of phono3py's widths.", "The four-phonon rates are our own sum of the golden rule. Beside the quartic constants, their amplitude has the cubic ones in second order, which cancel much of the quartic term where stiff bonds swing.", "Resonances, which the three-phonon rates already count, are subtracted from the four-phonon ones, and a rate that then falls below zero is set to zero.", "The direction of the lowest principal value lies 2° from the normal to a and b.", "The conductivity would be 8% higher without four-phonon scattering, and 1% lower in the relaxation-time approximation.", "Our own correction for the longest sound waves, which phono3py's mesh samples poorly, gives 5% of the conductivity.", "Tunnelling isn't calculated again for the mean values without four-phonon scattering, with one isotope of each element and in grains, but is held at 0.58 W/(m K).", "By the fitted force constants, the lowest optical mode at Γ is 55 cm⁻¹, with 73% of its kinetic energy on Ba and 19% on O; and the lowest mode of the waves that double the cell, at q = (0, 0, 1/2), is 30 cm⁻¹, moving the atoms mostly along a, with 45% of its kinetic energy on O (12% on O1), 41% on V (16% on V1 and 13% on V3) and 15% on Ba. Under 40 cm⁻¹ the fit can be off by tens of cm⁻¹, and can hide a weak instability.", "At 300 K its phonons are strongly damped. Heat then also shifts their frequencies, which is left out, and can change the value by a third or more.", "A separate calculation of its harmonic spectrum, by frozen waves, found no imaginary mode at its own wavevectors."]}, "run_times": {"this_property": ["Drawing of randomly displaced supercells: 4 s on 4 vCPUs (AMD EPYC).", "r²SCAN+U single point, 39 runs (spin-polarised): from 83 s (144 atoms, 4 k-points) to 9.2 min (240 atoms, 2×2×2 k-mesh) on 16 vCPUs (AMD EPYC), summing to 2.0 h.", "r²SCAN+U single point (240 atoms, 2×2×2 k-mesh, spin-polarised): 4.7 min on 32 vCPUs (AMD EPYC).", "PBEsol+U single point, 3 runs (48 atoms, spin-polarised): from 10 s (18 k-points) to 48 s (60 k-points) on 16 vCPUs (AMD EPYC), summing to 75 s.", "PBEsol+U search for the lowest filling of the orbitals (48 atoms, 6 k-points, spin-polarised, light settings): 29 s on 4 vCPUs (AMD EPYC).", "PBEsol+U relaxation (48 atoms, 18 k-points, spin-polarised, 9 steps): 45 s on 16 vCPUs (AMD EPYC).", "PBEsol+U single point with band energies, 3 runs (48 atoms, 60 k-points, spin-polarised): from 53 s (bands at 30 k-points) to 75 s (bands at 66 k-points) on 16 vCPUs (AMD EPYC), summing to 3.4 min.", "PBEsol+U DFPT permittivity and Born charges with their ground state (48 atoms, 32 k-points, 128-point k-mesh for the field's response in a reduced basis, spin-polarised): 16 min on 32 vCPUs (AMD EPYC).", "phono3py and our own script, phonon Boltzmann transport with three-phonon scattering and randomly sampled four-phonon processes, after a fit of force constants to given forces (24 atoms, 315 three-phonon q-points): 15 min on 16 vCPUs (AMD EPYC).", "Together these used 49 vCPU-hours."]}}